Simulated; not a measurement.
{"formula": "Ca3AsN", "space_group": "Pm-3m", "property": "Seebeck coefficient against doping and temperature", "of": {"carriers": "electrons"}, "method": {"name": "Boltzmann equation at a constant relaxation time, on r²SCAN's bands with spin–orbit coupling", "program": "The DFT code and BoltzTraP2 26.3.1", "known_error": "In our only tests with gaps over 1 eV in r²SCAN, on three oxides and TiCoSb, whose gaps reach 2.2 eV, it fell short of all 14 measured coefficients, typically by a third."}, "notes": ["BoltzTraP2 interpolated the bands from 56 k-points that symmetry leaves distinct, and misses further points near the edges by about 1 meV.", "Each mass is that of one parabolic band with as many electrons and the same conductivity or Seebeck coefficient.", "While one sign of carrier conducts, the coefficient depends on how the relaxation time changes with energy, and not on its length. The second set of values has scattering in proportion to the density of states, which in doped crystals missed measurements by more, nearly always falling short, and sometimes had the wrong sign.", "The highest power factor is sought among the dopings of 10¹⁷ to 10²¹ per cm³ that give the coefficient the carriers' own sign, and leave the Fermi level within 0.5 eV of the gap.", "Doping only moves the Fermi level in the static crystal's bands, which is crude at 10²¹ per cm³. Phonon drag and polarons are left out, and whether the crystal can be so doped or so heated isn't calculated.", "The remaining notes are on the crystal's structure and ground state.", "A real form can lie above another if it is made at high pressure or temperature. DFT can also misrank two forms, as r²SCAN puts rutile above anatase, and hcp Co above bcc."], "caution": "Some of these results are doubtful; see the notes after them.", "structure": {"cell": {"a": 4.738}, "sites": [["Ca", "3c", 0, 0.5, 0.5], ["As", "1a", 0, 0, 0], ["N", "1b", 0.5, 0.5, 0.5]], "relaxed_in": "r²SCAN", "starting_structure": "a calculated one from the Materials Project"}, "values": {"net_doping_per_cm3": [1e+18, 1e+19, 1e+20, 1e+21], "seebeck_coefficient_microvolt_per_K": {"300 K": [-437, -244, -87, -24], "600 K": [-530, -334, -154, -48], "900 K": [-576, -391, -204, -72]}, "seebeck_coefficient_with_scattering_by_density_of_states_microvolt_per_K": {"300 K": [-382, -194, -52, -9], "600 K": [-472, -277, -104, -19], "900 K": [-515, -330, -147, -31]}, "conductivity_over_relaxation_time_1e18_per_ohm_m_s": {"300 K": [0.073, 0.73, 6.7, 50], "600 K": [0.068, 0.67, 6.3, 49], "900 K": [0.064, 0.62, 6.0, 48]}, "undoped_seebeck_coefficient_microvolt_per_K": {"600 K": -48, "900 K": -49}, "undoped_seebeck_coefficient_with_scattering_by_density_of_states_microvolt_per_K": {"600 K": 26, "900 K": -46}, "undoped_conductivity_over_relaxation_time_1e18_per_ohm_m_s": {"600 K": 0.0002, "900 K": 0.011}, "undoped_carriers_of_each_sign_per_cm3": {"600 K": 1600000000000000.0, "900 K": 9.3e+16}, "fermi_level_above_the_conduction_band_bottom_eV": {"300 K": [-0.06, 0.0, 0.11, 0.45], "600 K": [-0.19, -0.07, 0.09, 0.44], "900 K": [-0.34, -0.15, 0.05, 0.43]}, "conductivity_mass_in_electron_masses": {"300 K": [0.38, 0.39, 0.42, 0.57], "600 K": [0.42, 0.42, 0.45, 0.57], "900 K": [0.45, 0.45, 0.47, 0.58]}, "seebeck_mass_in_electron_masses": {"300 K": [0.64, 0.64, 0.66, 0.8], "600 K": [0.66, 0.66, 0.68, 0.81], "900 K": [0.69, 0.7, 0.71, 0.82]}, "highest_power_factor_over_relaxation_time_1e10_W_per_m_K2_s": {"300 K": 5.6, "600 K": 15, "900 K": 28}, "doping_at_that_power_factor_per_cm3": {"300 K": 4e+19, "600 K": 1e+20, "900 K": 3e+20}, "seebeck_coefficient_at_that_power_factor_microvolt_per_K": {"300 K": -136, "600 K": -132, "900 K": -127}, "gap_of_these_bands_eV": 1.04}, "ground_state": {"method": "r²SCAN", "program": "dft", "energy_above_hull_meV_per_atom": 6, "magnetic_order": "none"}, "notes_on_the_results": {"notes": ["The undoped crystal's own electrons and holes change the coefficient by 10 μV/K or more up to 10¹⁸ per cm³ at 900 K, and the second set's often at heavier doping and lower temperature too. Those values hang on the gap, and on giving electrons and holes the same relaxation time. r²SCAN usually makes a gap too narrow. HSE06 gives these bands a gap of 1.44 eV.", "The bands have a gap of 1.04 eV, against a gap of 1.08 eV without spin–orbit coupling.", "Within 0.3 eV of their bottom, the conduction bands have minima at Γ (one valley, shared by 2 bands).", "The undoped values hang on the gap, and the coefficient above all on the assumption that electrons and holes have the same relaxation time. At 600 K the two sets disagree even in its sign, so the bands alone don't settle it. At 600 and 900 K they hold only for a perfect crystal, since a real one's defects can outnumber so few carriers. At 300 K the gap is too wide for the sums to give them.", "The remaining notes are on the crystal's structure and ground state.", "The crystal lies 6 meV per atom above another structure of this formula, a measured one (COD 1005009) in space group Pnma.", "At its size, the gap in r²SCAN is typically 20 to 40% too narrow, by our tests, and can be under half the real one."]}, "run_times": {"this_property": ["r²SCAN+SOC single point with band energies, 3 runs (5 atoms, 5×5×5 k-mesh): from 10 s (bands at 17 k-points) to 12 s (bands at 31 k-points) on 4 vCPUs (AMD EPYC), summing to 34 s.", "BoltzTraP2, band interpolation and Boltzmann transport (5 atoms, 9 bands, 56 irreducible k-points): 4 s on 4 vCPUs (AMD EPYC).", "BoltzTraP2, band interpolation and search for valleys (5 atoms, 9 bands, 56 irreducible k-points): 3 s on 4 vCPUs (AMD EPYC).", "Together these used 2.7 vCPU-minutes."]}}